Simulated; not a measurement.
{"formula": "Ta7Ru6B8", "space_group": "P6/m", "property": "orbital make-up of the electronic states", "method": {"name": "r²SCAN, with Löwdin's projections of the states", "program": "our DFT code", "known_error": "In our tests on 61 crystals, our DFT code and VASP agreed within 0.05 eV on a centre and 1 point on a share nine times in ten, but another choice of orbitals often changes a share by 10 to 60% of itself, and typically moves a centre by 0.1 eV, or by 0.3 for an early metal's d and 0.7 for a metal's p."}, "notes": ["Our DFT code projects the states on free atoms' orbitals, made orthogonal by Löwdin's method, and our own script averages over energy, so counts and shares are approximate.", "A shell's centre is the mean energy of the middle 80% of its filled states, over all its element's atoms, and its marks are the means around their 10% and 90% points. Its count includes its share of the bonds, so a formally empty shell has one too.", "Energies are from the Fermi level, and states are counted down to −12 eV, or −17 for Ta 5d and B 2p. A shell may have gaps between its marks, so its centre is a mean and needn't be a level. Weight in a distant band can pull a mark far out, and the centre too.", "Densities of states are of both spins, and are converged to about 5%, except beside narrow peaks and in dips. Those at the Fermi level are averaged over about 0.1 eV, so beside a steep edge they take in its tail.", "The rest of the states lies in shells that aren't named, such as most elements' outer s, or in no orbital, as between the atoms. Most metals' empty p shells aren't projected on, so their neighbours' counts and shares take in part of that weight.", "These states are calculated without spin–orbit coupling, which would split Ta 5d."], "structure": {"cell": {"a": 9.525, "c": 3.103}, "sites": [["Ta", "1a", 0, 0, 0], ["Ta", "6j", 0.0866, 0.3626, 0], ["Ru", "6k", 0.1535, 0.6397, 0.5], ["B", "2c", "1/3", "2/3", 0], ["B", "6k", 0.0653, 0.8464, 0.5]], "relaxed_in": "r²SCAN", "starting_structure": "a calculated one from the Materials Project"}, "values": {"filled_shells": {"Ta 5d": {"electrons_per_atom": 3.9, "centre_eV": -3.93, "lower_mark_eV": -8.0, "upper_mark_eV": -1.1}, "Ru 4d": {"electrons_per_atom": 7.2, "centre_eV": -3.54, "lower_mark_eV": -6.1, "upper_mark_eV": -1.4}, "B 2p": {"electrons_per_atom": 2.5, "centre_eV": -5.28, "lower_mark_eV": -9.1, "upper_mark_eV": -2.3}}, "states_at_the_fermi_level_per_eV_per_atom": 0.43, "mean_states_per_eV_per_atom_in_ranges_from_the_fermi_level": {"−1.5 to 0 eV": 0.29, "−0.3 to 0 eV": 0.37, "0 to 0.3 eV": 0.39, "0 to 1.5 eV": 0.58}, "shares_at_the_fermi_level_percent": {"Ta 5d": 45, "Ru 4d": 42, "B 2p": 9, "the rest": 4}, "states_at_the_fermi_level_per_eV_per_atom_of_its_element": {"Ta 5d": 0.58, "Ru 4d": 0.64, "B 2p": 0.096}}, "ground_state": {"method": "r²SCAN", "program": "our DFT code", "energy_above_hull_meV_per_atom": 0, "magnetic_order": "none"}, "notes_on_the_results": {"notes": ["Within 1.5 eV of the Fermi level the density of states, per eV and atom and averaged over about 0.1 eV, is highest (0.79) at +1.00 eV. Within 1.5 eV of the Fermi level it is lowest (0.13) at −0.55 eV."]}, "run_times": {"this_property": ["Our DFT code, r²SCAN single point with density of states (21 atoms, 275 k-points, 1,344-point k-mesh for the density of states): 28 s on 16 vCPUs (AMD EPYC)."]}}